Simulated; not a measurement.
{"material": "amorphous SiO₂/largely crystalline HfO₂ with an oxide layer of 75% Sr and 25% Sc", "family": "dipole layers between amorphous silica and largely crystalline hafnia", "design": {"dopant": "Sc", "codopant": "Sr", "share": 75}, "added_cations_1e14_per_cm2": {"Sc": 1.81, "Sr": 5.44}, "method": "Learned potentials made this structure. NEP89 quenched the two films, and PET-MAD relaxed them, and then, with every mass set to 25 u, melted the middle of the stack at 5000 K, held it at 3200 K for 4.5 ps, cooled it to 1400 K in 9 ps and then to 100 K, and relaxed it. r²SCAN at 500 eV (PAW, Γ point, dipole correction) then relaxed it for up to 12 steps, towards 0.12 eV/Å. Atoms tagged 0 stayed where the potentials put them, and those tagged 2 moved as one body. The undoped stacks' and crystalline oxides' values were calculated beforehand in the DFT code, with the same PAW files. A threshold shift is the vacuum step of a blank, which is the same stack with a layer of HfO₂, less this stack's.", "check_against_measurements": "This method missed its check: for six elements, differences between mean shifts were 0.32 V off, where 0.25 was allowed and predicting no change gives 0.44. That supports a large change's direction, and not its size. The other quantities are unchecked. Measured with Sc alone, in other stacks: −0.05 V for a whole film of its oxide, with fixed charge taken out (Adachi et al., ECS Transactions 11(4), 157, 2007). Measured with Sr alone, in other stacks: the most negative of five caps of unknown dose (Kirsch et al., Applied Physics Letters, 2008), whose shifts were 0.25 to 0.6 V in size (Sivasubramani et al., VLSI Symposium 2007).", "limits": "There is no silicon channel, gate metal or fixed charge, and the layer was put at the interface by hand. The potentials have no explicit long-range electrostatics. PET-MAD's energies favour large dipoles more than r²SCAN's do, so it probably exaggerates differences between layers. The slab's free faces can set its gap. The melt's height is fixed by an assumed volume for each oxide, which the added thickness mostly repeats.", "note": "This is one small glass. Its step scatters from glass to glass by 0.6 to 1.2 V, depending on the layer, so only the mean of many is a prediction. A state's shares are as the DFT code divides it among the atoms, and another division would give other shares.", "zero_of_the_shifts": "The blank only adds HfO₂ to HfO₂, which should shift nothing, yet its vacuum step lies 0.26 ± 0.05 V from that of the stack with no layer, for an unknown cause. So the zero of these shifts is unsure by about that much, and those from the blank were mostly more negative than the measured ones.", "threshold_shift_of_all_cells_V": {"mean": -0.955, "standard_error": 0.077, "cells": 127, "mean_from_the_stack_with_no_layer": -0.691}, "r2SCAN": {"vacuum_step_hafnia_less_silica_eV": 0.117, "slab_gap_eV": 3.77, "highest_filled_state_shares": {"Si": 0.0, "O": 0.95, "Hf": 0.04, "Sr": 0.0, "Sc": 0.0}, "lowest_empty_state_shares": {"Si": 0.18, "O": 0.64, "Hf": 0.02, "Sr": 0.12, "Sc": 0.03}, "threshold_shift_V": -1.358, "largest_force_left_eV_per_angstrom": 0.07, "dopants": {"Sc": {"effective_coordination_number": 4.91, "oxygen_bond_angstrom": 2.081, "share_of_its_oxygens_on_Si": 0.44, "share_of_its_oxygens_on_Hf": 0.56}, "Sr": {"effective_coordination_number": 5.02, "oxygen_bond_angstrom": 2.514, "share_of_its_oxygens_on_Si": 0.41, "share_of_its_oxygens_on_Hf": 0.64}}, "Si_O_Si_bridges": 44, "oxygens_on_one_Si": 8, "O_O_bonds": 0}, "structure_from_the_learned_potentials": {"cell_angstrom": [10.5, 10.5, 29.0], "elements": "Si Si O O O O Si Si O Si Si Si O O Si O O O O O Si Si Si O Si Si O O Si Si O Si O O O O O Si Si O O O O O O O O O O O Si O Si O O O Si O O O Si O O O O O O O O Si Si O O O O O Hf Hf Hf O O O Hf O O O O O Hf O Hf O Hf O O O O Hf O O Hf O Hf Hf Hf O O Hf Hf O Hf O O O O O Hf O O O O O Hf Hf Hf O Hf O Hf O O O O O O Hf O O O O O Hf O Hf Sr O O O Sc Sr O O Sr O O Sc Sr Sr Sr O O", "tags": "11101110100010000010101010011111000100001110011001001010010111100110010111211111121212222121212112221222111211222212111221212112221111222222112111111111111111111", "positions_angstrom": [[1.274, 8.746, 12.372], [8.051, 1.147, 9.228], [1.76, 5.632, 9.608], [2.651, 1.291, 7.261], [3.482, 6.989, 14.607], [4.823, 8.296, 12.684], [3.737, 7.107, 13.023], [8.625, 1.405, 6.152], [6.562, 5.034, 13.869], [2.862, 2.906, 7.192], [1.826, 6.92, 8.545], [10.411, 3.842, 6.102], [1.282, 3.677, 13.577], [6.499, 3.457, 7.425], [7.624, 4.631, 7.469], [4.256, 3.054, 6.27], [7.015, 5.874, 6.645], [8.949, 10.359, 5.729], [4.331, 5.663, 12.525], [7.37, 8.236, 5.604], [8.515, 8.251, 11.764], [3.783, 0.12, 7.299], [2.013, 4.001, 9.711], [3.461, 9.398, 6.268], [5.618, 4.649, 12.629], [7.291, 8.768, 8.81], [8.755, 1.414, 7.795], [5.818, 9.36, 14.926], [5.873, 9.425, 13.315], [7.664, 3.992, 10.371], [7.427, 9.121, 12.743], [1.877, 2.721, 12.454], [2.096, 7.242, 5.399], [6.136, 8.044, 7.92], [7.091, 1.838, 5.666], [0.729, 1.752, 11.791], [9.135, 4.276, 7.015], [0.604, 6.722, 5.886], [6.324, 7.329, 6.456], [3.176, 3.6, 8.65], [1.37, 0.516, 9.462], [10.197, 8.687, 11.762], [7.308, 2.439, 9.869], [7.843, 4.937, 9.033], [9.776, 2.42, 5.52], [7.822, 8.222, 10.273], [1.629, 8.336, 9.287], [1.421, 3.504, 6.685], [3.222, 7.095, 7.721], [8.915, 4.003, 11.374], [3.409, 7.758, 6.243], [8.639, 8.682, 7.851], [4.554, 1.673, 13.494], [4.869, 7.239, 5.734], [2.261, 9.636, 11.372], [10.0, 7.893, 5.621], [8.78, 8.806, 6.202], [8.596, 6.837, 12.47], [7.026, 10.352, 9.058], [6.333, 4.516, 11.188], [0.376, 1.56, 10.206], [3.002, 1.681, 13.006], [0.686, 3.036, 9.51], [5.224, 0.85, 7.074], [3.758, 9.966, 8.76], [2.198, 7.298, 12.327], [2.458, 3.692, 11.244], [0.204, 5.249, 5.265], [0.657, 6.54, 7.503], [2.342, 9.748, 9.716], [5.748, 2.313, 6.553], [9.372, 0.952, 10.182], [6.197, 6.053, 20.101], [6.141, 2.487, 19.956], [7.875, 2.545, 23.729], [8.957, 2.555, 19.527], [7.453, 6.079, 18.487], [4.868, 4.258, 19.525], [4.773, 7.752, 19.578], [3.698, 6.002, 19.811], [1.636, 2.885, 16.331], [2.625, 6.05, 23.723], [10.08, 7.809, 19.56], [10.317, 2.548, 23.672], [5.994, 0.316, 17.771], [7.877, 6.044, 23.724], [2.619, 9.549, 23.727], [10.271, 7.801, 21.715], [9.022, 7.797, 23.302], [0.913, 7.941, 17.959], [6.435, 9.545, 22.202], [0.936, 2.513, 20.054], [9.023, 0.794, 23.304], [0.944, 6.161, 20.013], [7.548, 4.292, 21.912], [6.181, 7.737, 18.095], [8.773, 0.389, 17.864], [3.769, 0.796, 23.302], [5.021, 0.795, 21.717], [7.55, 0.793, 21.916], [4.884, 0.856, 19.569], [5.022, 7.794, 21.715], [3.769, 7.798, 23.299], [3.771, 4.297, 23.304], [9.982, 0.775, 19.539], [6.213, 9.577, 20.067], [3.661, 2.564, 19.782], [1.186, 6.05, 22.196], [7.502, 9.442, 18.468], [0.859, 4.3, 18.247], [6.435, 6.044, 22.201], [7.549, 7.796, 21.914], [5.021, 4.296, 21.719], [10.272, 0.796, 21.716], [0.93, 9.52, 20.033], [10.318, 6.049, 23.669], [2.195, 6.044, 18.376], [8.655, 7.766, 17.969], [3.508, 0.881, 17.936], [2.299, 7.8, 21.908], [2.3, 0.8, 21.911], [3.71, 9.552, 19.772], [6.434, 2.542, 22.202], [9.945, 4.262, 19.651], [1.183, 9.55, 22.197], [9.401, 2.646, 15.719], [2.173, 2.565, 18.364], [10.313, 9.55, 23.671], [1.186, 2.548, 22.199], [2.624, 2.549, 23.728], [6.171, 4.567, 17.972], [9.624, 5.29, 14.711], [8.899, 9.484, 19.951], [4.589, 1.616, 15.111], [5.06, 9.545, 23.67], [9.022, 4.294, 23.299], [5.066, 2.545, 23.676], [5.068, 6.049, 23.675], [7.87, 9.546, 23.735], [2.3, 4.298, 21.912], [3.407, 4.314, 17.936], [10.457, 4.283, 16.24], [10.272, 4.294, 21.714], [2.245, 9.557, 18.392], [3.373, 4.327, 15.423], [5.411, 0.44, 12.843], [8.929, 4.749, 17.641], [1.616, 5.897, 16.3], [4.598, 10.495, 16.285], [0.136, 5.55, 12.313], [3.383, 7.726, 17.981], [8.885, 6.031, 19.921], [7.552, 2.508, 17.585], [5.119, 3.125, 13.03], [1.179, 9.008, 13.969], [2.01, 7.835, 15.642], [7.8, 6.877, 14.692], [8.423, 3.382, 13.667], [0.613, 0.852, 15.664], [2.639, 9.634, 16.274], [0.961, 0.764, 18.097]]}, "structure_after_r2SCAN": {"cell_angstrom": [10.5, 10.5, 29.0], "elements": "Si Si O O O O Si Si O Si Si Si O O Si O O O O O Si Si Si O Si Si O O Si Si O Si O O O O O Si Si O O O O O O O O O O O Si O Si O O O Si O O O Si O O O O O O O O Si Si O O O O O Hf Hf Hf O O O Hf O O O O O Hf O Hf O Hf O O O O Hf O O Hf O Hf Hf Hf O O Hf Hf O Hf O O O O O Hf O O O O O Hf Hf Hf O Hf O Hf O O O O O O Hf O O O O O Hf O Hf Sr O O O Sc Sr O O Sr O O Sc Sr Sr Sr O O", "tags": "11101110100010000010101010011111000100001110011001001010010111100110010111211111121212222121212112221222111211222212111221212112221111222222112111111111111111111", "positions_angstrom": [[1.277, 8.628, 12.204], [8.059, 1.13, 9.228], [1.764, 5.628, 9.579], [2.651, 1.291, 7.261], [3.658, 6.927, 14.273], [4.914, 8.163, 12.248], [3.794, 7.029, 12.69], [8.625, 1.405, 6.152], [6.3, 4.889, 13.79], [2.862, 2.906, 7.192], [1.826, 6.92, 8.545], [10.411, 3.842, 6.102], [1.301, 3.75, 13.528], [6.499, 3.457, 7.425], [7.624, 4.631, 7.469], [4.256, 3.054, 6.27], [7.015, 5.874, 6.645], [8.949, 10.359, 5.729], [4.274, 5.558, 12.161], [7.37, 8.236, 5.604], [8.518, 8.226, 11.642], [3.783, 0.12, 7.299], [1.994, 4.001, 9.695], [3.461, 9.398, 6.268], [5.547, 4.573, 12.408], [7.291, 8.768, 8.81], [8.755, 1.414, 7.795], [5.936, 9.186, 14.496], [5.895, 9.339, 12.899], [7.72, 3.966, 10.326], [7.47, 9.309, 12.355], [1.844, 2.73, 12.433], [2.096, 7.242, 5.399], [6.136, 8.044, 7.92], [7.091, 1.838, 5.666], [0.692, 1.763, 11.781], [9.135, 4.276, 7.015], [0.604, 6.722, 5.886], [6.324, 7.329, 6.456], [3.176, 3.6, 8.65], [1.374, 0.536, 9.446], [10.214, 8.548, 11.567], [7.316, 2.424, 9.848], [7.843, 4.937, 9.033], [9.776, 2.42, 5.52], [7.827, 8.071, 10.163], [1.613, 8.36, 9.233], [1.421, 3.504, 6.685], [3.222, 7.095, 7.721], [8.97, 3.94, 11.316], [3.409, 7.758, 6.243], [8.639, 8.682, 7.851], [4.586, 1.579, 13.178], [4.869, 7.239, 5.734], [2.259, 9.638, 11.329], [10.0, 7.893, 5.621], [8.78, 8.806, 6.202], [8.478, 6.89, 12.485], [7.026, 10.352, 9.058], [6.428, 4.579, 11.082], [0.37, 1.572, 10.19], [2.969, 1.683, 12.969], [0.667, 3.038, 9.468], [5.224, 0.85, 7.074], [3.758, 9.966, 8.76], [2.233, 7.238, 12.063], [2.432, 3.659, 11.208], [0.204, 5.249, 5.265], [0.657, 6.54, 7.503], [2.336, 9.759, 9.688], [5.748, 2.313, 6.553], [9.384, 0.921, 10.162], [6.492, 5.777, 19.558], [6.446, 2.21, 19.412], [8.182, 2.258, 23.185], [9.237, 2.236, 19.017], [7.765, 5.774, 17.987], [5.158, 3.976, 19.001], [5.068, 7.468, 19.033], [3.997, 5.716, 19.288], [1.894, 2.542, 15.85], [2.932, 5.762, 23.179], [10.367, 7.53, 19.015], [10.624, 2.261, 23.128], [6.275, 0.055, 17.268], [8.184, 5.756, 23.18], [2.926, 9.262, 23.182], [10.578, 7.513, 21.171], [9.329, 7.51, 22.758], [1.153, 7.757, 17.358], [6.742, 9.258, 21.658], [1.208, 2.246, 19.525], [9.33, 0.507, 22.76], [1.238, 5.904, 19.459], [7.855, 4.004, 21.368], [6.457, 7.44, 17.5], [9.082, 0.079, 17.285], [4.076, 0.509, 22.758], [5.328, 0.508, 21.173], [7.857, 0.505, 21.372], [5.181, 0.59, 19.064], [5.328, 7.507, 21.171], [4.076, 7.511, 22.755], [4.078, 4.01, 22.759], [10.26, 0.485, 19.032], [6.52, 9.268, 19.516], [3.954, 2.303, 19.269], [1.492, 5.763, 21.652], [7.784, 9.157, 17.919], [1.129, 4.011, 17.712], [6.742, 5.757, 21.657], [7.856, 7.509, 21.37], [5.328, 4.008, 21.175], [10.579, 0.509, 21.172], [1.22, 9.213, 19.512], [10.625, 5.762, 23.125], [2.487, 5.728, 17.877], [8.928, 7.463, 17.401], [3.779, 0.618, 17.485], [2.606, 7.513, 21.364], [2.607, 0.512, 21.366], [4.026, 9.267, 19.259], [6.741, 2.255, 21.658], [10.217, 3.958, 19.116], [1.49, 9.262, 21.652], [9.604, 2.388, 15.238], [2.438, 2.284, 17.848], [10.62, 9.262, 23.127], [1.493, 2.261, 21.654], [2.931, 2.262, 23.184], [6.441, 4.301, 17.431], [9.527, 5.09, 14.452], [9.181, 9.19, 19.394], [4.91, 1.538, 14.754], [5.367, 9.258, 23.125], [9.329, 4.006, 22.755], [5.373, 2.258, 23.132], [5.375, 5.762, 23.131], [8.177, 9.258, 23.19], [2.607, 4.011, 21.368], [3.679, 4.038, 17.432], [10.735, 3.999, 15.693], [10.579, 4.007, 21.169], [2.539, 9.312, 17.917], [3.664, 4.16, 15.018], [5.26, 0.295, 12.444], [9.194, 4.41, 17.211], [1.829, 5.619, 15.824], [4.803, 10.325, 15.844], [0.019, 5.576, 12.295], [3.615, 7.443, 17.483], [9.187, 5.771, 19.413], [7.807, 2.214, 17.121], [5.106, 2.991, 12.572], [1.116, 8.8, 13.796], [2.13, 7.635, 15.356], [7.631, 6.715, 14.673], [8.245, 3.224, 13.518], [0.651, 0.506, 15.294], [2.911, 9.432, 15.815], [1.242, 0.488, 17.628]]}, "run_times": ["melt and quench of 2 cells with the learned potential PET-MAD, 64 runs (161 atoms): 1,983 to 5,101 s each on 4 vCPUs (AMD EPYC, Intel Xeon).", "r²SCAN relaxation, 127 runs (161 atoms): 94 to 748 s each on 16 vCPUs (AMD EPYC, Intel Xeon).", "HSE06 single point, 4 runs (161 atoms): 388 to 964 s each on 16 vCPUs (AMD EPYC, Intel Xeon)."]}